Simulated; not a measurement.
{"formula": "Mn2(SO4)(OH)2", "space_group": "C2/c", "property": "magnetic ordering temperature, exchange couplings and magnons", "method": {"name": "r²SCAN+U (U = 1.7 eV on Mn) fit to collinear orders' energies, with a classical Monte Carlo", "program": "The DFT code and UppASD 6.0.2", "known_error": "On oxides and fluorides with a U it was mostly too low, and came within a quarter of the measured ordering temperature for 7 of 9 in our first test but only 1 of 11 in a second, where it gave 0.1 to 2 times the measured one, and it was far too high for a ferromagnetic iodide."}, "notes": ["The couplings are from the energies of collinear orders, with the relaxed crystal held. 25 runs were made, in cells of up to 44 atoms. The k-meshes have 18 to 36 points.", "The magnons are from linear spin-wave theory without anisotropy.", "The Curie–Weiss temperature is much rougher than an ordering temperature, and can have the wrong sign where couplings compete.", "A coupling's neighbours are the number of such pairs that an atom of its first site has, on average.", "With the same couplings, quantum spins S would have mean-field and Curie–Weiss temperatures (S + 1)/S times as large as these classical ones.", "With a U the couplings and magnons may still be too strong. Classical spins order too low, which can hide that in the temperature.", "The remaining notes are on the crystal's structure and ground state.", "In our tests on oxides of divalent Mn or Ni, the gap in r²SCAN with a U was mostly too narrow, by up to 1.8 eV.", "r²SCAN+U can choose the wrong magnetic order, or give one to a crystal that really has none."], "caution": "Some of these results are doubtful; see the notes after them.", "structure": {"cell": {"a": 11.275, "b": 7.486, "c": 6.138, "beta": 115.2}, "sites": [["Mn", "8f", 0.2509, 0.0975, 0.3187], ["H", "8f", 0.0921, 0.3619, 0.1959], ["S", "4e", 0, 0.8136, 0.25], ["O", "8f", 0.0482, 0.2981, 0.6066], ["O", "8f", 0.1092, 0.0712, 0.9149], ["O", "8f", 0.1855, 0.3668, 0.298]], "relaxed_in": "r²SCAN+U (U = 1.7 eV on Mn)", "starting_structure": "a measured one from the Crystallography Open Database"}, "values": {"neel_temperature_K": 38, "mean_field_temperature_K": 65, "curie_weiss_temperature_K": -77, "model_keeps_the_order": true, "magnon_bandwidth_meV": 7.3, "fastest_magnon_speed_km_per_s": 3.0, "slowest_magnon_speed_km_per_s": 1.2, "mean_spins_with_what_they_induce_μB": {"Mn": 5.0}, "chief_couplings": [{"pair": "Mn–Mn", "distance_Å": 3.19, "neighbours": 1, "spins": "parallel", "J_meV": -1.14}, {"pair": "Mn–Mn", "distance_Å": 3.4, "neighbours": 2, "spins": "opposed", "J_meV": -3.39}, {"pair": "Mn–Mn", "distance_Å": 3.83, "neighbours": 2, "spins": "opposed", "J_meV": -5.03}, {"pair": "Mn–Mn", "distance_Å": 5.35, "neighbours": 1, "spins": "parallel", "J_meV": -0.27}, {"pair": "Mn–Mn", "distance_Å": 5.53, "neighbours": 1, "spins": "opposed", "J_meV": -0.3}, {"pair": "Mn–Mn", "distance_Å": 5.85, "neighbours": 1, "spins": "parallel", "J_meV": -0.16}, {"pair": "Mn–Mn", "distance_Å": 6.77, "neighbours": 2, "spins": "opposed", "J_meV": -0.57}]}, "ground_state": {"method": "r²SCAN+U", "program": "dft", "energy_above_hull_meV_per_atom": 0, "magnetic_order": "antiferromagnetic"}, "notes_on_the_results": {"notes": ["They are fitted to E = −Σ J e·e over pairs of unit vectors, so a positive J favours parallel spins. There are 16 couplings, out to 6.8 Å, which take in those of longer bonds. Of the couplings, 9 are too small to tell from none, and taken as none. The fit misses the energies by 0.12 meV per spin, where those energies span 18 meV per spin. With only 7 of the couplings it misses by 0.34, so the others may be standing in for something else, and the results are rough.", "All of one atom's couplings add up to: Mn +16.7 meV. In such a sum each counts as positive where it favours this order. In the model, parallel spins lie 18 meV per spin above this order, with the structure held.", "In the model this order is stable against every small turn, so no spiral, canting or other order lies lower."]}, "run_times": {"this_property": ["r²SCAN+U single point, 22 runs (spin-polarised): from 9 s (22 atoms, 36 k-points) to 24 s (44 atoms, 24 k-points) on 16 vCPUs (AMD EPYC), summing to 5.5 min.", "r²SCAN+U single point, 3 runs (22 atoms, 36 k-points, spin-polarised): 16 to 25 s each on 4 vCPUs (AMD EPYC), summing to 65 s.", "UppASD, classical Heisenberg Monte Carlo temperature scan with the model's ground state and spin waves (8 spins and 40 couplings per cell, supercells of some thousands of spins): 15 s on 16 vCPUs (Intel Xeon).", "Together these used 97 vCPU-minutes."]}}